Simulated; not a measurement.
{"formula": "BaNdGaO4", "space_group": "P2_12_12_1", "property": "point defect", "of": {"defect": "Nd on Ba's site"}, "method": {"name": "HSE06 supercell at one k-point, with the atoms held where r²SCAN left them after a search in PBEsol, and corrected for its size, with the 4f electrons of Nd held in the core, as many as Nd³⁺ has", "program": "VASP 6.6.1, with our DFT code for the band gap and the permittivities, and pydefect 0.10.1 for the correction", "known_error": "This sort of defect wasn't checked systematically, but donors' levels deeper than 0.1 eV were 0.3 eV from measured ones on average, and anion vacancies' 0.5 eV; any level at which the 4f shell of Nd gains or loses an electron is missing, and so is any charge that needs one."}, "notes": ["Charges from +1 to −1 were calculated, in a supercell of 112 atoms whose images lie 12.2 Å apart. There, at one mean-value k-point, away from Γ, VASP relaxed eleven defect structures with PBEsol, and then, with r²SCAN, the best at each charge that the defect held. A relaxation stops, often at its first step in the second functional, once it is predicted to gain under 4 meV more in the first or 8 meV in the second, and that gain is counted. One that runs out of steps may have up to 50 meV left. The size correction (after Kumagai and Oba) uses a static permittivity of 17.2 to 19.2 by axis.", "This Nd has its usual valence at a charge of +1, so at −1 the last electrons may be trapped on the host's atoms beside it. Only the nearest neighbours are listed, so longer bonds may be left out.", "The remaining notes are on the crystal's structure and ground state.", "Nd is calculated as trivalent, with its 4f electrons held in the core, so their moment and levels are left out. Its PAW file is pslibrary's, regenerated with an added f projector that was set by agreement with VASP.", "The gap in r²SCAN is usually too narrow, but the 4f levels that are left out, above all Pr's and Tb's, can really lie inside a wide gap, and make the real one narrower still."], "caution": "Some of these results are doubtful; see the notes after them.", "structure": {"cell": {"a": 5.861, "b": 7.113, "c": 9.942}, "sites": [["Ba", "4a", 0.0058, 0.0797, 0.4211], ["Nd", "4a", 0.0136, 0.2476, 0.7996], ["Ga", "4a", 0.0134, 0.5347, 0.4172], ["O", "4a", 0.0009, 0.9017, 0.9227], ["O", "4a", 0.1648, 0.7504, 0.4707], ["O", "4a", 0.2436, 0.4469, 0.3036], ["O", "4a", 0.2445, 0.9859, 0.183]], "relaxed_in": "r²SCAN", "starting_structure": "a measured one from the Crystallography Open Database"}, "values": {"host_band_gap_eV": 5.47, "stable_charges": [1, -1], "transition_levels": [{"charges": "+1/-1", "above_valence_band_eV": 4.44, "below_conduction_band_eV": 1.04}]}, "ground_state": {"method": "r²SCAN", "program": "our DFT code", "energy_above_hull_meV_per_atom": 0, "magnetic_order_without_4f_moments": "none"}, "notes_on_the_results": {"notes": ["VASP then ran HSE06 on four of the defect's structures and on the perfect cell, with the atoms held. Those are the states that were stable in r²SCAN or might become so, and the hybrid hasn't tested any other charge. The valence-band top is the perfect cell's highest level, moved by r²SCAN's step from its k-point to the true top, and the gap of 5.5 eV is HSE06's by our DFT code. The 4f electrons of Nd are held in the core, so any band edge, level or trapping that they would bring is left out.", "As the Fermi level rises through the gap, the defect's charge goes from +1 to −1. (+1/−1) lies 4.44 eV above the valence-band top and 1.04 eV below the conduction-band bottom. It takes more than one electron at once (negative U), and there the charge 0 lies 0.40 eV higher.", "Counting from the valence-band top, the study from r²SCAN's energies, in the same gap, has (+1/−1) at 4.37 eV.", "At a charge of +1, it has 7 O at 2.28 to 3.05 Å, where Ba had 7 O at 2.57 to 3.02 Å. At a charge of −1, it has 8 O at 2.41 to 3.16 Å, where Ba had 7 O at 2.57 to 3.02 Å (of which 1 O is now 3.25 Å away), and lies 0.4 Å off the site, and one O atom has moved 0.8 Å off its site.", "HSE06 often makes so wide a gap too narrow, by a few tenths of an eV or, in the widest, by over 2 eV, so levels may lie further from one edge or both than is given, and one just inside the true gap may be missed."]}, "run_times": {"this_property": ["Our DFT code, r²SCAN single point (28 atoms, 24 k-points): 18 s on 4 vCPUs (AMD EPYC).", "Our DFT code, HSE06 single point with band energies (28 atoms, 18 k-points, bands at 2 k-points): 4.8 min on 16 vCPUs (Intel Xeon).", "Our DFT code, r²SCAN single point with band energies (28 atoms, 60 k-points, bands at 4 k-points): 39 s on 4 vCPUs (AMD EPYC).", "Our DFT code, r²SCAN DFPT Γ-point phonons, permittivity and Born charges with their ground state (28 atoms, 24 k-points, 96-point k-mesh for the field's response in a reduced basis): 17 min on 16 vCPUs (AMD EPYC).", "pydefect, finite-size charge corrections, 20 runs: 2 to 4 s each on 4 vCPUs, summing to 56 s.", "Its runs, timed or not, include those on the perfect crystal, and the semilocal search for the defect's structures."]}}